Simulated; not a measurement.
{"formula": "Sr3Lu4O9", "space_group": "R32", "property": "relaxed structure and formation energy", "method": {"name": "r²SCAN", "program": "dft", "known_error": "On oxides and halides in our tests, it missed measured formation enthalpies by 0.07 eV per atom and volumes by 1% on average. Its competing phases and elements may have used one too. Put on one zero, their energies agreed within 0.13 meV per atom in nine of ten, but about one magnetic run in fifty ended in another state."}, "notes": ["The hull is built from a list of measured and predicted phases of these elements, in the same method. Most of those were relaxed by a learned potential and then loosely by DFT, which in a few left the potential's cell as it was.", "A label such as Sr1 counts that element's sites, in the structure's order.", "The formation energy is relative to fcc Sr (ferromagnetic in r²SCAN, unlike the real metal; the moments lower that metal by about 8 meV per Sr atom), hcp Lu (ferromagnetic in r²SCAN, unlike the real metal; the moments lower that metal by about 25 meV per Lu atom) and O₂ molecules.", "The gap in r²SCAN is typically 20 to 30% too narrow, by our tests."], "caution": "Some of these results are doubtful; see the notes after them.", "structure": {"cell": {"a": 5.865, "c": 24.673}, "sites": [["Sr", "3a", 0, 0, 0], ["Sr", "6c", 0, 0, 0.4133], ["Lu", "6c", 0, 0, 0.1558], ["Lu", "6c", 0, 0, 0.2816], ["O", "9d", 0.5832, 0, 0], ["O", "18f", 0.0135, 0.4187, 0.4435]], "relaxed_in": "r²SCAN", "before_relaxation": {"source": "a calculated one from the Open Quantum Materials Database", "space_group": "R32", "cell": {"a": 5.836, "c": 24.499}, "sites": [["Sr", "3a", 0, 0, 0], ["Sr", "6c", 0, 0, 0.4137], ["Lu", "6c", 0, 0, 0.1559], ["Lu", "6c", 0, 0, 0.2816], ["O", "9d", 0.5829, 0, 0], ["O", "18f", 0.0139, 0.4198, 0.4436]]}}, "values": {"formation_energy_eV_per_atom": -3.483, "energy_above_hull_meV_per_atom": 68, "cohesive_energy_eV_per_atom": 6.5, "band_gap_eV": 3.52, "gap_is_direct": true, "least_direct_gap_eV": 3.52, "density_g_per_cm3": 7.5, "volume_Å3_per_atom": 15.31, "magnetic_order": "none", "dimensions_of_bonding": 3, "is_polar": false, "nearest_neighbours_Å": {"Lu–O": 2.15, "Sr–O": 2.44}, "neighbours": {"Sr1": "9 O (3 at 2.44 and 6 at 3.28 Å) [3 more O at 3.42 Å]", "Sr2": "6 O (3 at 2.53 and 3 at 2.64 Å)", "Lu1": "6 O (3 at 2.15 and 3 at 2.38 Å) [LuO₆ trigonal prism]", "Lu2": "6 O (3 at 2.18 and 3 at 2.23 Å) [LuO₆ octahedron, angles 83 to 95°]", "O1": "2 Lu at 2.18 Å (154° apart) and 3 Sr (1 at 2.44 and 2 at 2.64 Å)", "O2": "3 Lu (1 at 2.15, 1 at 2.23 and 1 at 2.38 Å) and 2 Sr at 2.53 and 3.28 Å"}, "shortest_distances_of_other_pairs_Å": {"Lu–Lu": 3.11, "Sr–Lu": 3.25, "Sr–Sr": 3.92}, "lowest_mixture_of_other_formulas": [{"formula": "SrLu2O4", "space_group": "Pnma", "share_of_atoms": 0.875, "formation_energy_eV_per_atom": -3.634, "structure_is_from": "the Materials Project"}, {"formula": "SrO", "space_group": "Fm-3m", "share_of_atoms": 0.125, "formation_energy_eV_per_atom": -2.976, "structure_is_from": "the Materials Project"}], "energy_above_that_mixture_meV_per_atom": 68}, "notes_on_the_results": {"notes": ["A learned potential took the relaxation's first steps, and DFT finished it. Its relaxation looked for no distortion of lower symmetry, except any that an order of spins or orbitals brings. A separate calculation of its harmonic phonons, in the same method, gave an imaginary mode. That may mean that the crystal would distort at 0 K. These values are for the structure as given.", "Through its 9 O, Sr1 shares faces with 2 Lu, edges with 6 Sr and 6 Lu, and corners with 6 Lu. Through its 6 O, Sr2 shares a face with 1 Lu, edges with 3 Sr and 3 Lu, and corners with 3 Sr (Sr–O–Sr 159°) and 6 Lu. Through its 6 O, Lu1 shares faces with 1 Sr and 1 Lu, edges with 3 Lu, and corners with 9 Sr and 3 Lu (Lu–O–Lu 151°). Through its 6 O, Lu2 shares faces with 1 Sr and 1 Lu, edges with 6 Sr, and corners with 6 Lu (Lu–O–Lu 151 to 154°).", "Another structure of this formula, one built by analogy with a form of Ba₃Lu₄O₉, in space group R3, lies 15 meV per atom below the crystal. That structure has a formation energy of −3.498 eV per atom and 15.3 Å³ per atom, and is listed with 16 atoms in its primitive cell. On its own mesh of k-points, that structure's gap is 3.8 eV in r²SCAN.", "No moments survive from a start with parallel spins.", "The band gap is direct, at Γ."]}, "run_times": {"relaxation_and_ground_state": ["The learned potential PET-MAD, first guess at the structure, which DFT may not use (16 atoms): 11 s on 4 vCPUs (Intel Xeon).", "r²SCAN single point, 2 runs (16 atoms): 18 s (49 k-points, spin-polarised) and 26 s (196 k-points) on 4 vCPUs (Intel Xeon 6975P-C).", "r²SCAN relaxation (16 atoms, 49 k-points, 6 steps): 18 s on 4 vCPUs (Intel Xeon 6975P-C).", "r²SCAN single point with band energies, 2 runs (16 atoms, 49 k-points): 12 s (bands at 3 k-points) and 23 s (bands at 39 k-points) on 4 vCPUs (AMD EPYC).", "Together these used 7.2 vCPU-minutes."]}}